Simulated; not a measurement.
{"formula": "CoSnF6", "space_group": "R-3", "property": "effective masses", "method": {"name": "r²SCAN+U without spin–orbit coupling or phonons, as the bare bands' conductivity masses, averaged over each edge's carriers at 300 K", "program": "The DFT code and BoltzTraP2 26.3.1"}, "notes": ["A carrier's mass is the harmonic mean over directions.", "The distance to the next band is the least at one k-point, among the states within 0.1 eV of the edge.", "The moments are held in their order, which a real crystal may have lost at 300 K. Another order, even of nearly the same energy, can halve or double a heavy mass.", "Values are capped at 50 mₑ. A heavier mass is only rough, and the interpolation's noise can make it far too light.", "These masses can depend strongly on the U, and with the same U two codes differed by a quarter in one of our tests. Real carriers in such a crystal may hop as small polarons, which are left out.", "The remaining notes are on the crystal's structure and ground state.", "In our tests on five chlorides and bromides, the gap in r²SCAN with a U was up to 1.5 eV too narrow. We have tested no fluoride, whose gap may be several eV too narrow.", "r²SCAN+U can choose the wrong magnetic order, or give one to a crystal that really has none."], "caution": "Some of these results are doubtful; see the notes after them.", "values": {"electron_mass_mₑ": 0.62, "electron_masses_by_direction_mₑ": {"in the ab plane": 0.63, "along c": 0.58}, "electron_density_of_states_mass_mₑ": 0.61, "effective_density_of_conduction_states_at_300_K_per_cm3": 1.2e+19, "distance_to_the_next_conduction_band_of_its_spin_eV": 0.7, "hole_mass_mₑ": "over 50", "hole_masses_by_direction_mₑ": {"in the ab plane": 36, "along c": "over 50"}, "hole_density_of_states_mass_mₑ": 34, "effective_density_of_valence_states_at_300_K_per_cm3": 5e+21, "distance_to_the_next_valence_band_of_its_spin_eV": 0.0}, "structure": {"cell": {"a": 5.176, "c": 13.853}, "sites": [["Co", "3a", 0, 0, 0], ["Sn", "3b", 0, 0, 0.5], ["F", "18f", 0.0066, 0.373, 0.2489]], "relaxed_in": "r²SCAN+U (U = 2.3 eV on Co)", "starting_structure": "a calculated one from the Materials Project"}, "ground_state": {"method": "r²SCAN+U", "program": "dft", "energy_above_hull_meV_per_atom": 0, "magnetic_order": "antiferromagnetic"}, "notes_on_the_results": {"notes": ["Holes: 35.5 mₑ in the ab plane and 1400 along c, with a harmonic mean of 53. Their density-of-states mass, with all bands and valleys, is 34.2 mₑ. At the edge's own wavevector, the next band of its spin lies 0.12 eV lower. Among the states within 0.1 eV of the edge, that vertical distance falls to zero.", "The magnetic cell is twice as large as the crystal's primitive cell. That folds the bands, so the next band can be the same one, brought from another wavevector."], "on_the_method": {"known_error": "We have no test on magnets or on bands as narrow as its holes', whose masses depend strongly on the functional and the U, and whose real carriers often hop as small polarons."}}, "run_times": {"this_property": ["r²SCAN+U single point with band energies, 6 runs (16 atoms, 196 k-points, spin-polarised): from 6 s (bands at 1 k-point) to 55 s (bands at 320 k-points) on 16 vCPUs, summing to 2.0 min.", "BoltzTraP2, band interpolation and Boltzmann transport (16 atoms, 6 bands, 183 irreducible k-points): 4 s on 4 vCPUs (Intel Xeon).", "Together these used 33 vCPU-minutes."]}}